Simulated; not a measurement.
{"formula": "Ba4BiInO8", "space_group": "Cmmm", "property": "effective masses", "method": {"name": "r²SCAN without spin–orbit coupling or phonons, as the bare bands' conductivity masses, averaged over each edge's carriers at 300 K", "program": "The DFT code and BoltzTraP2 26.3.1", "known_error": "In our tests against HSE06 with spin–orbit coupling, r²SCAN's mean masses were 8% off for the electrons of 12 semiconductors and 13% off for the holes of nine, which were mostly too light."}, "notes": ["A carrier's mass is the harmonic mean over directions.", "The distance to the next band is the least at one k-point, among the states within 0.1 eV of the edge.", "Spin–orbit coupling on its heavy atoms can change the masses markedly.", "Coordinates of k are in the reciprocal axes of the conventional cell.", "The remaining notes are on the crystal's structure and ground state.", "The gap of an oxide of Zn, Cd, In or tetravalent Sn in r²SCAN is often half the real one."], "values": {"electron_mass_mₑ": 0.61, "electron_masses_by_direction_mₑ": {"along b": 0.54, "along a": 0.64, "along c": 0.69}, "electron_density_of_states_mass_mₑ": 0.59, "effective_density_of_conduction_states_at_300_K_per_cm3": 1.1e+19, "conduction_bottom_at": "Γ", "distance_to_the_next_conduction_band_eV": 2.4, "hole_mass_mₑ": 2.3, "hole_masses_by_direction_mₑ": {"along a": 1.7, "along c": 1.7, "along b": 8.1}, "hole_density_of_states_mass_mₑ": 3.7, "effective_density_of_valence_states_at_300_K_per_cm3": 1.8e+20, "valence_top_at": "near k = (0.58, 0.03, 0.5)", "distance_to_the_next_valence_band_eV": 0.14}, "structure": {"cell": {"a": 6.022, "b": 13.324, "c": 6.026}, "sites": [["Ba", "4i", 0, 0.3556, 0], ["Ba", "4j", 0, 0.1472, 0.5], ["Bi", "2a", 0, 0, 0], ["In", "2c", 0.5, 0, 0.5], ["O", "4i", 0, 0.1596, 0], ["O", "4j", 0, 0.3395, 0.5], ["O", "8o", 0.2465, 0, 0.2436]], "relaxed_in": "r²SCAN", "starting_structure": "a calculated one, made by putting other elements into a structure from the Materials Project or the Crystallography Open Database and relaxing it with the learned potential PET-OMat"}, "ground_state": {"method": "r²SCAN", "program": "dft", "energy_above_hull_meV_per_atom": 0, "magnetic_order": "none"}, "run_times": {"this_property": ["r²SCAN single point with band energies, 3 runs (14 atoms, 36 k-points): from 9 s (bands at 1 k-point) to 15 s (bands at 42 k-points) on 4 vCPUs (AMD EPYC), summing to 34 s.", "r²SCAN single point with band energies, 4 runs (14 atoms, 36 k-points): from 9 s (bands at 255 k-points) to 14 s (bands at 320 k-points) on 16 vCPUs (AMD EPYC), summing to 46 s.", "BoltzTraP2, band interpolation and Boltzmann transport (14 atoms, 6 bands, 523 irreducible k-points): 16 s on 4 vCPUs (AMD EPYC).", "Together these used 16 vCPU-minutes."]}}